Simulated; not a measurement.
{"formula": "KLiTe2", "space_group": "Pnma", "property": "orbital make-up of the electronic states", "method": {"name": "r²SCAN+rVV10, with Löwdin's projections of the states", "program": "our DFT code", "known_error": "In our tests on 61 crystals, our DFT code and VASP agreed within 0.05 eV on a centre and 1 point on a share nine times in ten, but another choice of orbitals often changes a share by 10 to 60% of itself, and typically moves a centre by 0.1 eV, or by 0.3 for an early metal's d and 0.7 for a metal's p."}, "notes": ["Our DFT code projects the states on free atoms' orbitals, made orthogonal by Löwdin's method, and our own script averages over energy, so counts and shares are approximate.", "A shell's centre is the mean energy of the middle 80% of its filled states, over all its element's atoms, and its marks are the means around their 10% and 90% points. Its count includes its share of the bonds, so a formally empty shell has one too.", "Energies are from the valence-band top, and states are counted down to −17 eV. A shell may have gaps between its marks, so its centre is a mean and needn't be a level. Weight in a distant band can pull a mark far out, and the centre too.", "The shares of the highest filled and the lowest empty state are means over any states that are degenerate with them. Those within 0.3 eV can differ, since a flatter band nearby can outweigh that state.", "The rest of the states lies in shells that aren't named, such as most elements' outer s, or in no orbital, as between the atoms. Most metals' empty p shells aren't projected on, so their neighbours' counts and shares take in part of that weight.", "These states are calculated without spin–orbit coupling, which would split Te 5p.", "The remaining notes are on the crystal's structure and ground state.", "Without spin–orbit coupling, a narrow gap in r²SCAN+rVV10 of a compound of Sb, Te, Hg or Tl can be too wide as well as too narrow."], "structure": {"cell": {"a": 8.997, "b": 4.987, "c": 11.342}, "sites": [["K", "4c", 0.0845, 0.25, 0.1589], ["Li", "4c", 0.4016, 0.25, 0.9118], ["Te", "4c", 0.1564, 0.25, 0.7348], ["Te", "4c", 0.2199, 0.25, 0.4926]], "relaxed_in": "r²SCAN+rVV10", "starting_structure": "a calculated one from the Alexandria database"}, "values": {"filled_shells": {"K 3p": {"electrons_per_atom": 6.0, "centre_eV": -14.11, "lower_mark_eV": -14.2, "upper_mark_eV": -14.1}, "Te 5s": {"electrons_per_atom": 1.8, "centre_eV": -10.68, "lower_mark_eV": -11.9, "upper_mark_eV": -8.7}, "Te 5p": {"electrons_per_atom": 4.7, "centre_eV": -2.17, "lower_mark_eV": -3.9, "upper_mark_eV": -0.7}}, "shares_within_0.3_eV_of_the_valence_band_top_percent": {"Te 5p": 97, "the rest": 3}, "shares_within_0.3_eV_of_the_conduction_band_bottom_percent": {"Te 5p": 82, "Te 5s": 8, "the rest": 10}, "shares_of_the_highest_filled_state_percent": {"Te 5p": 98, "the rest": 2}, "shares_of_the_lowest_empty_state_percent": {"Te 5p": 75, "Te 5s": 12, "the rest": 12}}, "ground_state": {"method": "r²SCAN+rVV10", "program": "our DFT code", "energy_above_hull_meV_per_atom": 42, "magnetic_order": "none"}, "notes_on_the_results": {"notes": ["The highest energy at which K 3p holds most of the states is −14.06 eV, and the next band begins 1.90 eV above that."]}, "run_times": {"this_property": ["Our DFT code, r²SCAN+rVV10 single point with density of states (16 atoms, 72 k-points, 385-point k-mesh for the density of states): 38 s on 16 vCPUs (Intel Xeon)."]}}